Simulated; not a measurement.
{"formula": "La6RhIr", "space_group": "P-31c", "property": "plasma frequency and Fermi velocity", "method": {"name": "r²SCAN", "program": "The DFT code and BoltzTraP2 26.3.1", "known_error": "In our tests on 28 metals, its plasma frequencies missed the measured ones by 13% in the median and were mostly too high, most of all in the magnets Fe and FeSn, at 1.7 and 2.6 times the measured."}, "notes": ["BoltzTraP2 interpolated the bands from 896 irreducible k-points. The sums over the Fermi surface are at 300 K, without spin–orbit coupling. The plasma frequency is Drude's, unscreened. All electrons are taken to have one mean free path λ, which isn't calculated. Correlations that make electrons heavier are left out."], "structure": {"cell": {"a": 6.968, "c": 13.486}, "sites": [["La", "12i", -0.0004, 0.3348, 0.6247], ["Rh", "2b", 0, 0, 0], ["Ir", "2c", "1/3", "2/3", 0.25]], "relaxed_in": "r²SCAN", "starting_structure": "a calculated one from the Alexandria database"}, "values": {"plasma_frequency_eV": 2.14, "rms_fermi_velocity_1e5_m_per_s": 2.28, "resistivity_times_mean_free_path_1e-16_ohm_m2": 26.4, "lowest_plasma_frequency_eV": 1.78, "highest_plasma_frequency_eV": 2.73, "resistivity_times_mean_free_path_along_best_axis_1e-16_ohm_m2": 17.3, "resistivity_times_mean_free_path_along_worst_axis_1e-16_ohm_m2": 35.8}, "ground_state": {"method": "r²SCAN", "program": "dft", "energy_above_hull_meV_per_atom": 61, "magnetic_order": "none"}, "notes_on_the_results": {"notes": ["The plasma frequency is 1.78 eV in the ab plane and 2.73 along c, with a root mean square of 2.14. On their own k-mesh, these sums have 1.19 states per eV and atom at the Fermi level.", "The resistivity times λ is 35.8 × 10⁻¹⁶ Ω m² in the ab plane and 17.3 along c, with a harmonic mean of 26.4."]}, "run_times": {"this_property": ["r²SCAN single point with band energies, 9 runs (16 atoms, 108 k-points): from 24 s (bands at 28 k-points) to 4.3 min (bands at 896 k-points) on 16 vCPUs, summing to 12 min.", "BoltzTraP2, band interpolation and Boltzmann transport, 5 runs (16 atoms): from 3 s (12 bands, 28 irreducible k-points) to 7 s (13 bands, 896 irreducible k-points) on 4 vCPUs (Intel Xeon), summing to 20 s.", "Together these used 3.1 vCPU-hours."]}}